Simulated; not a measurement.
{"formula": "C10H9ClCuN2O5", "space_group": "C2/m", "property": "Bader charges", "method": {"name": "r²SCAN+rVV10, with Bader's analysis of the density", "program": "our DFT code", "known_error": "In our tests on over 100 crystals, our DFT code's and VASP's mean charges of an element differed by 0.01 e in the median, and by about 0.3 e at most, in perchlorates, where our DFT code's match a calculation with all the electrons."}, "notes": ["Sites are numbered by element in the order of the structure's list, and are given only where an element's atoms differ by 0.05 e or more.", "A Bader charge is not an oxidation state: in a salt it's usually smaller, and in an alloy it also counts how the atoms share the space.", "Our own script averages the atoms' charges, and gives any maximum of the density on a bond between two like atoms of a non-metal or metalloid to those atoms.", "The remaining notes are on the crystal's structure and ground state.", "Without a U, the gap in r²SCAN+rVV10 of a compound with moments on an open d shell can be several times too narrow.", "r²SCAN+rVV10 can choose the wrong magnetic order, or give one to a crystal that really has none."], "caution": "The crystal's structure or ground state is in some doubt; see the notes after the results.", "structure": {"cell": {"a": 13.091, "b": 15.074, "c": 6.113, "beta": 112.77}, "sites": [["N", "8j", 0.0543, 0.1938, 0.2279], ["H", "4i", 0.1197, 0, 0.3333], ["H", "8j", 0.0544, 0.4158, 0.1791], ["H", "8j", 0.1214, 0.1195, 0.5333], ["H", "8j", 0.161, 0.4016, 0.614], ["H", "8j", 0.1936, 0.2501, 0.7956], ["Cu", "4g", 0, 0.095, 0], ["C", "8j", 0.033, 0.2752, 0.1281], ["C", "8j", 0.071, 0.3514, 0.2626], ["C", "8j", 0.1094, 0.1861, 0.4618], ["C", "8j", 0.1305, 0.3433, 0.5052], ["C", "8j", 0.1488, 0.2595, 0.6068], ["O", "4i", 0.0426, 0, 0.2278], ["O", "4i", 0.2455, 0, 0.6841], ["O", "4i", 0.3688, 0, 0.0871], ["O", "8j", 0.1997, 0.0789, 0.9698], ["Cl", "4i", 0.253, 0, 0.9275]], "relaxed_in": "r²SCAN+rVV10", "starting_structure": "a measured one from the Crystallography Open Database"}, "values": {"mean_charges_e": {"N": -1.32, "H": 0.16, "Cu": 1.19, "C": 0.21, "O": -1.07, "Cl": 3.29}, "charges_of_unlike_sites_e": {"H1": 0.58, "H2": 0.11, "H3": 0.14, "H4": 0.12, "H5": 0.08, "C1": 0.5, "C2": 0.01, "C3": 0.53, "C4": -0.01, "C5": -0.01, "O1": -1.15, "O2": -1.06, "O3": -1.05, "O4": -1.05}, "mean_basin_volumes_Å3": {"N": 12.9, "H": 5.6, "Cu": 10.7, "C": 10.1, "O": 16.5, "Cl": 5.5}}, "ground_state": {"method": "r²SCAN+rVV10", "program": "our DFT code", "energy_above_hull_meV_per_atom": 511, "magnetic_order": "ferromagnetic", "kind_of_order_is_decided_in_this_method": false}, "notes_on_the_results": {"notes": ["The remaining notes are on the crystal's structure and ground state.", "Its volume ends 6% smaller than in the measured structure from which it began. The calculation leaves out thermal and zero-point expansion.", "The magnetic order is undecided, since the lowest states are too close to rank with confidence."]}, "run_times": {"this_property": ["Our DFT code, r²SCAN+rVV10 single point with Bader charges (56 atoms, 90 k-points, spin-polarised): 1.8 min on 16 vCPUs (Intel Xeon)."]}}